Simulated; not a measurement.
{"material": "amorphous Zr₇₅Al₁₃Si₁₂ oxide", "nominal_atomic_percent": {"Al": 4.43, "O": 65.93, "Si": 4.09, "Zr": 25.55}, "how_its_cells_were_made": "The learned potential PET-MAD-S 1.6 cooled 6 melts of about 99 atoms (starting temperature 3300 to 4100 K) at 73 to 91 K/ps, with its pressure corrected to DFT's, to 45% of their starting temperature, and then to 300 K in a few ps. VASP, in r²SCAN+rVV10 without spin, then relaxed each glass's atoms and volume at 0 K. Springs kept the hot anions from pairing. So fast a quench leaves more disorder than a real glass has, and the composition may really crystallise or unmix.", "cell": "Number 4 of 6. One cell's values scatter about the glass's.", "atoms_in_the_cell": {"Al": 6, "O": 67, "Si": 4, "Zr": 25}, "structure": {"method": "A learned potential's quench, last relaxed in r²SCAN+rVV10 by our DFT code.", "cubic_cell_side_angstrom": 10.643, "positions_angstrom": {"Al": [[1.5, 7.66, 8.83], [8.04, 5.24, 8.43], [1.73, 1.85, 0.85], [6.33, 3.09, 10.19], [4.6, 8.15, 5.66], [0.54, 4.76, 8.22]], "O": [[4.52, 10.06, 9.45], [8.45, 8.13, 3.89], [0.55, 10.34, 7.79], [6.42, 5.64, 7.56], [7.08, 0.65, 8.62], [9.44, 2.53, 4.3], [1.07, 3.84, 4.58], [4.8, 9.85, 6.33], [1.58, 9.09, 4.74], [7.58, 8.46, 7.28], [2.42, 8.93, 2.19], [7.64, 6.35, 9.79], [7.99, 2.54, 0.24], [10.35, 3.27, 7.12], [10.55, 8.2, 9.52], [10.26, 8.84, 1.64], [7.82, 5.1, 1.56], [3.15, 1.04, 7.72], [3.93, 5.19, 7.5], [1.87, 2.41, 2.55], [0.25, 0.64, 1.2], [4.16, 8.73, 3.92], [6.78, 10.6, 4.29], [1.09, 5.38, 6.55], [10.38, 0.03, 3.72], [6.58, 3.13, 3.57], [5.3, 4.7, 5.25], [10.03, 6.45, 0.87], [1.42, 6.66, 3.06], [5.79, 9.96, 1.6], [3.6, 2.96, 6.09], [3.01, 0.45, 4.01], [9.65, 4.68, 9.24], [1.79, 7.94, 7.19], [8.94, 10.07, 10.25], [3.2, 4.72, 3.52], [9.99, 6.23, 4.67], [4.69, 7.52, 1.44], [3.08, 3.0, 0.24], [8.86, 0.69, 6.27], [8.91, 5.68, 6.94], [5.57, 5.69, 2.85], [5.82, 1.74, 6.1], [2.25, 8.49, 10.26], [4.84, 7.75, 7.41], [7.73, 5.38, 4.35], [4.7, 6.36, 9.62], [8.33, 0.0, 2.08], [10.07, 4.57, 2.6], [6.19, 7.73, 4.94], [3.16, 0.5, 0.88], [0.59, 3.4, 0.67], [1.89, 3.6, 8.55], [4.76, 3.12, 8.83], [1.54, 5.95, 9.26], [1.68, 1.15, 9.76], [9.97, 8.27, 6.11], [2.56, 5.75, 1.07], [3.31, 6.79, 5.17], [7.23, 3.56, 8.65], [5.64, 1.56, 0.07], [7.6, 7.66, 1.58], [5.47, 4.39, 0.32], [10.02, 1.52, 8.98], [7.8, 3.24, 6.21], [6.79, 8.92, 9.97], [1.27, 1.16, 5.83]], "Si": [[5.0, 6.3, 8.04], [6.28, 4.68, 3.94], [9.93, 10.35, 2.18], [2.73, 9.54, 3.68]], "Zr": [[1.16, 1.85, 7.83], [5.63, 3.6, 6.98], [7.51, 1.75, 4.7], [4.02, 9.39, 0.64], [0.74, 1.87, 4.06], [7.14, 0.25, 0.33], [3.89, 0.93, 5.87], [8.96, 6.36, 2.76], [3.27, 4.64, 9.81], [8.66, 7.99, 10.46], [9.34, 4.04, 0.57], [6.15, 6.17, 0.74], [3.84, 1.39, 9.66], [8.11, 7.25, 5.77], [1.44, 4.44, 2.38], [0.18, 10.33, 9.8], [1.14, 7.47, 1.1], [6.14, 9.52, 8.08], [6.67, 8.99, 3.26], [9.67, 4.33, 5.44], [3.64, 6.63, 2.98], [10.47, 10.14, 5.94], [8.45, 1.96, 7.87], [1.04, 7.22, 5.51], [2.92, 4.69, 5.55]]}}, "density": {"method": "The volume that VASP's r²SCAN+rVV10 gave after the learned potential's quench.", "known_error": "It was 4% from the measured density (root mean square) in 45 oxide glasses and dense films.", "g_per_cm3": 4.99}, "thermal_conductivity": {"method": "Calculated by the harmonic theory of Allen and Feldman, in r²SCAN+rVV10 without spin, by our plane-wave PAW DFT code. That relaxed the cell's atoms again at its volume, to 0.003 eV/Å, and found its force constants by perturbation theory, at 500 eV and Γ. They were interpolated to 4×4×4 wavevectors, with the long-ranged forces of the Born charges. A mode's diffusivity sums its couplings to the others by the heat flux, and we gave that sum's delta function a Gaussian's standard deviation of 1.2 meV, which is four spacings of the lower half of the modes. The modes have Bose–Einstein statistics, and the structure is frozen at every temperature. Anharmonicity, the long free paths of sound waves, any electrons' heat and a film's interfaces are left out.", "known_error": "It usually reads low, and it failed its check on films. For about 55 bulk oxide glasses at room temperature, it gave a median 0.8 of the measured value, and 0.65 to 1.1 for eight in ten. About a quarter of those were measured as diffusivities, which we multiplied by our own heat capacities. For 19 oxide and nitride films the median was 0.8 too, but that range was 0.5 to 1.6, and it predicted the changes between one laboratory's films no better than assuming none. In–Zn and In–Ga–Zn oxides read 0.45 to 0.75, and no oxide of Hf or Zr could be checked. Other temperatures are nearly unchecked, and the cold values can be much lower still, as Si₃N₄'s was at 100 K.", "at_300_k_w_per_m_k": 1.01, "along_x_y_and_z_at_300_k_w_per_m_k": [0.977, 1.06, 0.989], "by_temperature_w_per_m_k": {"100 K": 0.452, "150 K": 0.663, "200 K": 0.819, "250 K": 0.93, "300 K": 1.01, "400 K": 1.11, "500 K": 1.16, "600 K": 1.2}}, "dielectric_response": {"method": "Perturbation theory in r²SCAN+rVV10 by our DFT code, on a shifted 2×2×2 mesh, with the ions' part from the harmonic modes at Γ. One soft mode can dominate that part in a cell.", "known_error": "These weren't themselves checked against measurements. In 356 oxide cells both constants were a median 2% above those of a method in VASP, whose static constant erred by about 25% against measured oxides. That one was 1.6 to 1.8 times too high for five of nine films with much La or Zr, and only 0.4 to 0.6 of the four highest measured constants, those of Nb₂O₅, SrTa₂O₆, LaLuO₃ and a bismuth borate.", "electronic_dielectric_constant": 4.26, "static_dielectric_constant": 18.6, "mean_born_charges_e": {"Al": 3.15, "O": -2.37, "Si": 3.58, "Zr": 5.01}}, "run_times": ["r²SCAN+rVV10 relaxation, perturbation theory with a field and Allen–Feldman sums in our DFT code (102 atoms): 487 s on 16 vCPUs (AMD EPYC)."]}